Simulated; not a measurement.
{"formula": "La2ZrS5", "space_group": "Pnma", "property": "relaxed structure and ground state", "method": {"name": "BEEF-vdW", "program": "VASP 6.6.1", "in_general": "The crystal is relaxed with density functional theory in VASP, a plane-wave PAW code, using BEEF-vdW, a nonlocal van der Waals functional that was trained on molecules, solids and surfaces, with spin. DFT starts from a learned potential's guess (PET-MAD or PET-OMat) where that lies near the starting structure, and from the starting structure too where the guess goes far. A few collinear magnetic orders are tried wherever a moment survives, and the relaxation keeps the starting symmetry unless such an order lowers it. All this is at 0 K, for perfectly ordered crystals, without zero-point energy, spin–orbit coupling or a Hubbard U. VASP gives the energies, forces and stresses, and our own optimiser moves the atoms and the cell, with the stress corrected for the finite cutoff."}, "values": {"volume_Å3_per_atom": 22.39, "density_g_per_cm3": 4.91, "formation_energy_eV_per_atom": -2.042, "band_gap_eV": 1.22, "least_direct_gap_eV": 1.22, "magnetic_order": "none"}, "structure": {"cell": {"a": 11.632, "b": 8.239, "c": 7.477}, "sites": [["La", "8d", 0.1727, 0.0011, 0.0529], ["Zr", "4c", 0.0096, 0.25, 0.5739], ["S", "4c", 0.0044, 0.25, 0.9428], ["S", "4c", 0.1898, 0.25, 0.3577], ["S", "4c", 0.2934, 0.25, 0.8367], ["S", "8d", 0.0763, 0.5337, 0.674]], "relaxed_in": "BEEF-vdW", "starting_structure": "a measured one from the Crystallography Open Database", "before_relaxation": {"space_group": "Pnma", "cell": {"a": 11.478, "b": 8.201, "c": 7.38}, "sites": [["La", "8d", 0.1712, 0.0018, 0.0584], ["Zr", "4c", 0.01, 0.25, 0.5709], ["S", "4c", 0.0044, 0.25, 0.9423], ["S", "4c", 0.1931, 0.25, 0.3594], ["S", "4c", 0.2915, 0.25, 0.84], ["S", "8d", 0.0736, 0.5347, 0.6777]]}}, "measured": ["Measured at 100 K: a = 11.478 Å, b = 8.201 Å and c = 7.380 Å (Raw and Ibers, Acta Crystallographica E, 2011; COD 2232987). The relaxed volume is 3.1% larger. In the measured cell, the relaxed fractional coordinates put every atom within 0.05 Å of its measured place."], "notes_on_the_results": {"notes": ["Relaxed La₂ZrS₅: space group Pnma, 32 atoms in the primitive cell, 22.39 Å³ per atom, 4.91 g/cm³", "Neighbours: La has 9 S (8 at 2.92 to 3.07 and 1 at 3.55 Å). Zr has 7 S at 2.57 to 2.76 Å. S1 has 1 Zr at 2.76 Å and 4 La (2 at 2.92 and 2 at 2.95 Å). S2 has 1 Zr at 2.65 Å and 4 La (2 at 3.00 and 2 at 3.07 Å). S3 has 1 Zr at 2.60 Å and 4 La (2 at 2.96 and 2 at 2.99 Å). S4 has 2 Zr at 2.57 and 2.76 Å (106° apart) and 3 La (1 at 3.06, 1 at 3.07 and 1 at 3.55 Å).", "Formation energy: −2.042 eV per atom, from double hcp La (space group P6_3/mmc), hcp Zr (space group P6_3/mmc) and orthorhombic S₈ (space group Fddd).", "Magnetism: no moments survive from a start with parallel spins.", "Band gap (BEEF-vdW): 1.22 eV, direct, at Γ."]}, "run_times": {"this_calculation": ["The learned potential PET-MAD, first guess at the structure, which DFT may not use (32 atoms): 15 s on 4 vCPUs (AMD EPYC).", "VASP, BEEF-vdW single point, 2 runs (32 atoms): 8.3 min (36 k-points) and 13 min (8 k-points, spin-polarised, light settings) on 32 vCPUs (AMD EPYC).", "The learned potential PET-OMat, finite-difference Hessian to precondition DFT's relaxation (32 atoms): 12 s on 4 vCPUs (AMD EPYC).", "VASP, BEEF-vdW relaxation (32 atoms, 8 k-points, 5 steps): 19 min on 32 vCPUs (AMD EPYC).", "VASP, BEEF-vdW single point with band energies (32 atoms, 18 k-points, bands at 65 k-points): 34 min on 32 vCPUs (AMD EPYC).", "Together these used 40 vCPU-hours."]}}